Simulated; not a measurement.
{"series": "The ions of AuX3, in the gas", "what_changes": "the ligand X", "about": "These values are gathered from the members' own records, and the series may have further members that aren't given here. A pair of members is compared in the methods that have both. The methods disagree on it if two put it in opposite orders, each by more than any stated margin, and it's otherwise too close to tell if one is within that margin. Signs are counted likewise. A percentage is null where the mean size is within the margin. Agreement between methods doesn't show that they're right.", "quantities": [{"quantity": "the vertical ionisation energy, in eV", "methods_and_checks": ["Single points in PySCF, in a triple-zeta basis with diffuse functions (quadruple zeta for CCSD(T)), on ωB97X-D3(BJ) structures, with a shared spin–orbit shift and, unless the value is vertical, zero-point energy. A member may never have been made. The check that follows covers only the members that are marked as within it. On 24 measured vertical ionisation energies of transition metals' compounds (d⁰ and d¹⁰ halides and oxides, metallocenes and two carbonyls), ωB97M-V is off by a mean of 0.22 eV (2.3%), which passes the limit of 5% that was set beforehand, as do its trends."], "members": [{"member": "AuMe3 (X = Me)", "ωB97M-V": 8.63, "PBE0-D3(BJ)": 8.44, "r²SCAN-D4": 8.35, "B2GP-PLYP-D3(BJ)": 8.5, "CCSD(T)": 8.58}, {"member": "AuF3 (X = F)", "ωB97M-V": 12.91, "PBE0-D3(BJ)": 12.57, "r²SCAN-D4": 12.14, "B2GP-PLYP-D3(BJ)": 12.64, "CCSD(T)": 12.81}, {"member": "AuCl3 (X = Cl)", "note": "In the reference determinant of B2GP-PLYP-D3(BJ), AuCl3⁺ at the neutral's structure is a mixture of spins (⟨S²⟩ is 1.12, against 0.75 for a pure doublet), which makes B2GP-PLYP-D3(BJ) less sure. In PBE0-D3(BJ) and r²SCAN-D4, AuCl3⁺ at the neutral's structure slid away from the electronic state that it started in.", "ωB97M-V": 11.02, "PBE0-D3(BJ)": 10.69, "r²SCAN-D4": 10.44, "B2GP-PLYP-D3(BJ)": 11.05, "CCSD(T)": 10.94}, {"member": "AuBr3 (X = Br)", "note": "In ωB97M-V, AuBr3⁺ at the neutral's structure is a mixture of spins (⟨S²⟩ is 0.99, against 0.75 for a pure doublet), and no energy is corrected for that. In r²SCAN-D4, AuBr3⁺ at the neutral's structure slid away from the electronic state that it started in.", "ωB97M-V": 9.97, "PBE0-D3(BJ)": 9.82, "r²SCAN-D4": 9.65, "B2GP-PLYP-D3(BJ)": 10.07, "CCSD(T)": 9.96}], "agreement": {"margin": 0.05, "all methods": {"on_each_member's_sign": {"agree": 4, "disagree": 0}, "on_each_pair's_order": {"agree": 6, "disagree": 0}}, "PBE0-D3(BJ) against ωB97M-V": {"on_each_member's_sign": {"agree": 4, "disagree": 0}, "on_each_pair's_order": {"agree": 6, "disagree": 0}, "mean_difference": -0.253, "mean_absolute_difference_as_percent_of_the_mean_size": 2.4, "mean_absolute_difference_in_changes_between_members_as_percent_of_their_mean_size": 5.1}, "r²SCAN-D4 against ωB97M-V": {"on_each_member's_sign": {"agree": 4, "disagree": 0}, "on_each_pair's_order": {"agree": 6, "disagree": 0}, "mean_difference": -0.488, "mean_absolute_difference_as_percent_of_the_mean_size": 4.6, "mean_absolute_difference_in_changes_between_members_as_percent_of_their_mean_size": 12.5}, "B2GP-PLYP-D3(BJ) against ωB97M-V": {"on_each_member's_sign": {"agree": 4, "disagree": 0}, "on_each_pair's_order": {"agree": 6, "disagree": 0}, "mean_difference": -0.0675, "mean_absolute_difference_as_percent_of_the_mean_size": 1.2, "mean_absolute_difference_in_changes_between_members_as_percent_of_their_mean_size": 9.1}, "CCSD(T) against ωB97M-V": {"on_each_member's_sign": {"agree": 4, "disagree": 0}, "on_each_pair's_order": {"agree": 6, "disagree": 0}, "mean_difference": -0.06, "mean_absolute_difference_as_percent_of_the_mean_size": 0.6, "mean_absolute_difference_in_changes_between_members_as_percent_of_their_mean_size": 2.2}}}, {"quantity": "the adiabatic ionisation energy, in eV", "methods_and_checks": ["Single points in PySCF, in a triple-zeta basis with diffuse functions (quadruple zeta for CCSD(T)), on ωB97X-D3(BJ) structures, with a shared spin–orbit shift and, unless the value is vertical, zero-point energy. A member may never have been made. Each ion has the lowest form that any start reached. Other isomers weren't searched for, and may lie lower. The check that follows covers only the members that are marked as within it. On 23 measured adiabatic ionisation energies of transition metals' compounds (small oxides, carbonyls, Cp compounds and three monofluorides), ωB97M-V is off by a mean of 0.22 eV (2.9%), which passes the limit of 5% that was set beforehand, as do its trends."], "members": [{"member": "AuMe3 (X = Me)", "ωB97M-V": 8.17, "PBE0-D3(BJ)": 8.0, "r²SCAN-D4": 7.88, "B2GP-PLYP-D3(BJ)": 8.07, "CCSD(T)": 8.14}, {"member": "AuF3 (X = F)", "note": "In B2GP-PLYP-D3(BJ) the adiabatic ionisation energy is above the vertical one, by up to 0.47 eV in electronic energy, which a method's own lowest structures and states couldn't give. These are single points on ωB97X-D3(BJ)'s, so at least one of the two values is poor there.", "ωB97M-V": 12.72, "PBE0-D3(BJ)": 12.42, "r²SCAN-D4": 12.06, "B2GP-PLYP-D3(BJ)": 13.11, "CCSD(T)": 12.69}, {"member": "AuCl3 (X = Cl)", "note": "AuCl3⁺ has 1 stretched or broken Au–Cl bond (3.44 Å) and 1 new Cl–Cl contact at a bonding distance (1.99 Å). So this value isn't comparable with an intact ion's.", "ωB97M-V": 9.9, "PBE0-D3(BJ)": 9.96, "r²SCAN-D4": 10.13, "B2GP-PLYP-D3(BJ)": 10.12, "CCSD(T)": 10.06}, {"member": "AuBr3 (X = Br)", "note": "AuBr3⁺ has 1 stretched or broken Au–Br bond (3.64 Å) and 1 new Br–Br contact at a bonding distance (2.28 Å). So this value isn't comparable with an intact ion's.", "ωB97M-V": 8.94, "PBE0-D3(BJ)": 9.08, "r²SCAN-D4": 9.25, "B2GP-PLYP-D3(BJ)": 9.22, "CCSD(T)": 9.11}], "agreement": {"margin": 0.05, "all methods": {"on_each_member's_sign": {"agree": 4, "disagree": 0}, "on_each_pair's_order": {"agree": 6, "disagree": 0}}, "PBE0-D3(BJ) against ωB97M-V": {"on_each_member's_sign": {"agree": 4, "disagree": 0}, "on_each_pair's_order": {"agree": 6, "disagree": 0}, "mean_difference": -0.0675, "mean_absolute_difference_as_percent_of_the_mean_size": 1.7, "mean_absolute_difference_in_changes_between_members_as_percent_of_their_mean_size": 10.6}, "r²SCAN-D4 against ωB97M-V": {"on_each_member's_sign": {"agree": 4, "disagree": 0}, "on_each_pair's_order": {"agree": 6, "disagree": 0}, "mean_difference": -0.102, "mean_absolute_difference_as_percent_of_the_mean_size": 3.8, "mean_absolute_difference_in_changes_between_members_as_percent_of_their_mean_size": 23.5}, "B2GP-PLYP-D3(BJ) against ωB97M-V": {"on_each_member's_sign": {"agree": 4, "disagree": 0}, "on_each_pair's_order": {"agree": 6, "disagree": 0}, "mean_difference": 0.197, "mean_absolute_difference_as_percent_of_the_mean_size": 2.5, "mean_absolute_difference_in_changes_between_members_as_percent_of_their_mean_size": 10.5}, "CCSD(T) against ωB97M-V": {"on_each_member's_sign": {"agree": 4, "disagree": 0}, "on_each_pair's_order": {"agree": 6, "disagree": 0}, "mean_difference": 0.0675, "mean_absolute_difference_as_percent_of_the_mean_size": 1.0, "mean_absolute_difference_in_changes_between_members_as_percent_of_their_mean_size": 5.4}}}, {"quantity": "the adiabatic electron affinity, in eV", "methods_and_checks": ["Single points in PySCF, in a triple-zeta basis with diffuse functions (quadruple zeta for CCSD(T)), on ωB97X-D3(BJ) structures, with a shared spin–orbit shift and, unless the value is vertical, zero-point energy. A member may never have been made. Each ion has the lowest form that any start reached. Other isomers weren't searched for, and may lie lower. The check that follows covers only the members that are marked as within it. On 36 measured adiabatic electron affinities of transition metals' compounds (mostly oxides and carbonyls, with only two halides), ωB97M-V is off by a mean of 0.20 eV (9.8%), which passes the limit of 12% that was set beforehand, as do its trends."], "members": [{"member": "AuMe3 (X = Me)", "ωB97M-V": 1.26, "PBE0-D3(BJ)": 1.19, "r²SCAN-D4": 1.23, "B2GP-PLYP-D3(BJ)": 1.19, "CCSD(T)": 1.24}, {"member": "AuF3 (X = F)", "ωB97M-V": 4.49, "PBE0-D3(BJ)": 4.37, "r²SCAN-D4": 4.27, "B2GP-PLYP-D3(BJ)": 4.44, "CCSD(T)": 4.41}, {"member": "AuCl3 (X = Cl)", "note": "It's within the check.", "ωB97M-V": 4.61, "PBE0-D3(BJ)": 4.45, "r²SCAN-D4": 4.36, "B2GP-PLYP-D3(BJ)": 4.45, "CCSD(T)": 4.48}, {"member": "AuBr3 (X = Br)", "note": "It's within the check.", "ωB97M-V": 4.52, "PBE0-D3(BJ)": 4.34, "r²SCAN-D4": 4.25, "B2GP-PLYP-D3(BJ)": 4.31, "CCSD(T)": 4.38}], "agreement": {"margin": 0.05, "all methods": {"on_each_member's_sign": {"agree": 4, "disagree": 0}, "on_each_pair's_order": {"agree": 4, "disagree": 0, "too_close_to_tell": 2}}, "PBE0-D3(BJ) against ωB97M-V": {"on_each_member's_sign": {"agree": 4, "disagree": 0}, "on_each_pair's_order": {"agree": 5, "disagree": 0, "too_close_to_tell": 1}, "mean_difference": -0.133, "mean_absolute_difference_as_percent_of_the_mean_size": 3.6, "mean_absolute_difference_in_changes_between_members_as_percent_of_their_mean_size": 3.7}, "r²SCAN-D4 against ωB97M-V": {"on_each_member's_sign": {"agree": 4, "disagree": 0}, "on_each_pair's_order": {"agree": 5, "disagree": 0, "too_close_to_tell": 1}, "mean_difference": -0.193, "mean_absolute_difference_as_percent_of_the_mean_size": 5.2, "mean_absolute_difference_in_changes_between_members_as_percent_of_their_mean_size": 7.4}, "B2GP-PLYP-D3(BJ) against ωB97M-V": {"on_each_member's_sign": {"agree": 4, "disagree": 0}, "on_each_pair's_order": {"agree": 4, "disagree": 0, "too_close_to_tell": 2}, "mean_difference": -0.122, "mean_absolute_difference_as_percent_of_the_mean_size": 3.3, "mean_absolute_difference_in_changes_between_members_as_percent_of_their_mean_size": 5.7}, "CCSD(T) against ωB97M-V": {"on_each_member's_sign": {"agree": 4, "disagree": 0}, "on_each_pair's_order": {"agree": 5, "disagree": 0, "too_close_to_tell": 1}, "mean_difference": -0.0925, "mean_absolute_difference_as_percent_of_the_mean_size": 2.5, "mean_absolute_difference_in_changes_between_members_as_percent_of_their_mean_size": 4.1}}}, {"quantity": "the peak of the total cross section for ionisation by electrons, in Å²", "methods_and_checks": ["The binary-encounter-Bethe (BEB) model, on PySCF's Hartree–Fock orbitals with its threshold moved to DFT's ionisation energy, or on G₀W₀'s levels from ωB97X-D3(BJ). Both have core potentials beyond Ne. On 1 measured peak cross section of a transition metal's compound, BEB on Hartree–Fock's levels is off by 0.30 Å² (2.0%), but that is too few to judge."], "members": [{"member": "AuMe3 (X = Me)", "BEB on Hartree–Fock's levels": 14.7, "BEB on G₀W₀'s levels": 17.0}, {"member": "AuF3 (X = F)", "BEB on Hartree–Fock's levels": 7.5, "BEB on G₀W₀'s levels": 8.97}, {"member": "AuCl3 (X = Cl)", "BEB on Hartree–Fock's levels": 13.5, "BEB on G₀W₀'s levels": 15.7}, {"member": "AuBr3 (X = Br)", "BEB on Hartree–Fock's levels": 16.0, "BEB on G₀W₀'s levels": 18.5}], "agreement": {"BEB on G₀W₀'s levels against BEB on Hartree–Fock's levels": {"on_each_member's_sign": {"agree": 4, "disagree": 0}, "on_each_pair's_order": {"agree": 6, "disagree": 0}, "mean_difference": 2.12, "mean_absolute_difference_as_percent_of_the_mean_size": 16.4, "mean_absolute_difference_in_changes_between_members_as_percent_of_their_mean_size": 11.9}}}, {"quantity": "the mean static electronic polarisability, in Å³", "methods_and_checks": ["ωB97M-V without its VV10 term, in PySCF, with all electrons in x2c-TZVPPall and diffuse functions. The polarisability is the electronic part alone, from the dipole in small static fields. The check that follows covers only the members that are marked as within it. On 16 measured polarisabilities (of hydrides, halides, three metallocenes and OsO4), ωB97M-V is off by a mean of 0.31 Å³ (3.6%), which passes the limit of 6% that was set beforehand, as do its trends."], "members": [{"member": "AuMe3 (X = Me)", "ωB97M-V": 12.4}, {"member": "AuF3 (X = F)", "ωB97M-V": 5.51}, {"member": "AuCl3 (X = Cl)", "ωB97M-V": 13.0}, {"member": "AuBr3 (X = Br)", "ωB97M-V": 17.1}]}]}